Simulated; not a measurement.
{"series": "recombinative desorption, as the reaction changes (crystal: Ge; face: (001)-2×1; cover of the other sites: H; site: two neighbouring top atoms that aren't dimerised; strain: strained by −3.0% in its plane)", "what_changes": "the reaction", "about": "These values are gathered from the members' own records, and the series may have further members that aren't given here. A pair of members is compared in the methods that have both. The methods disagree on it if two put it in opposite orders, each by more than any stated margin, and it's otherwise too close to tell if one is within that margin. Signs are counted likewise. A percentage is null where the mean size is within the margin. Agreement between methods doesn't show that they're right.", "quantities": [{"quantity": "the barrier from the lowest earlier minimum on the surface to the saddle, in eV"}, {"quantity": "the largest rise on the whole way from the reactants to the products, any desorption included, in eV"}, {"quantity": "the reaction energy, in eV", "methods_and_checks": ["Plane-wave PAW DFT on slabs in the DFT code, with no zero-point terms. A learned potential proposed the structures, r²SCAN+rVV10 converged them, and any other method is a single point on those. This sort of step missed our check against measurements. Against 6 measured barriers to the desorption of H₂ from Si, Ge and diamond, and of HCl and HBr from Ge, with zero-point terms added and the lowest of our mechanisms for each, r²SCAN+rVV10 was off by 0.33 eV on average (15% of their mean size), and too high in 4. On the same structures the error was 0.34 eV (15%) in HSE06-D3(BJ), 0.43 eV (19%) in rev-vdW-DF2, 0.49 eV (21%) in RPBE. Of 8 differences over 0.3 eV between those cases, r²SCAN+rVV10 had the right sign in 8, and was off by 0.63 eV (39%) on average. Most of the references rest on desorption peaks with an assumed prefactor, and are uncertain by about 15%. The largest misses, on diamond, are each for one mechanism. RPBE has no dispersion term, so can put a state that dispersion binds, as it does a large adsorbed molecule, far too high. The methods' agreement is therefore also counted without it. A value “on a cluster” is a hybrid's on the slab, corrected to the named method on a cluster that is cut from it, and so isn't independent of that hybrid's."], "members": [{"member": "Cl* + H* → HCl(g), with one atom from each of two neighbouring top atoms that aren't dimerised (GeH–Cl and GeH–H)", "r²SCAN+rVV10": 0.51, "HSE06-D3(BJ)": 0.53, "rev-vdW-DF2": 0.45, "RPBE": 0.05, "ωB97M-V on a cluster": 0.55}, {"member": "H* + H* → H₂(g), with one atom from each of two neighbouring top atoms that aren't dimerised (GeH–H and GeH–H)", "r²SCAN+rVV10": -0.06, "HSE06-D3(BJ)": -0.02, "rev-vdW-DF2": -0.14, "RPBE": -0.34, "ωB97M-V on a cluster": 0.03}], "agreement": {"margin": 0.03, "all methods but RPBE and ωB97M-V on a cluster": {"on_each_member's_sign": {"agree": 1, "disagree": 0, "too_close_to_tell": 1}, "on_each_pair's_order": {"agree": 1, "disagree": 0}}, "all methods": {"on_each_member's_sign": {"agree": 1, "disagree": 0, "too_close_to_tell": 1}, "on_each_pair's_order": {"agree": 1, "disagree": 0}}, "HSE06-D3(BJ) against r²SCAN+rVV10": {"on_each_member's_sign": {"agree": 1, "disagree": 0, "too_close_to_tell": 1}, "on_each_pair's_order": {"agree": 1, "disagree": 0}, "mean_difference": 0.03, "mean_absolute_difference_as_percent_of_the_mean_size": 10.5, "mean_absolute_difference_in_changes_between_members_as_percent_of_their_mean_size": 3.5}, "rev-vdW-DF2 against r²SCAN+rVV10": {"on_each_member's_sign": {"agree": 2, "disagree": 0}, "on_each_pair's_order": {"agree": 1, "disagree": 0}, "mean_difference": -0.07, "mean_absolute_difference_as_percent_of_the_mean_size": 24.6, "mean_absolute_difference_in_changes_between_members_as_percent_of_their_mean_size": 3.5}, "RPBE against r²SCAN+rVV10": {"on_each_member's_sign": {"agree": 2, "disagree": 0}, "on_each_pair's_order": {"agree": 1, "disagree": 0}, "mean_difference": -0.37, "mean_absolute_difference_as_percent_of_the_mean_size": 129.8, "mean_absolute_difference_in_changes_between_members_as_percent_of_their_mean_size": 31.6}, "ωB97M-V on a cluster against r²SCAN+rVV10": {"on_each_member's_sign": {"agree": 1, "disagree": 0, "too_close_to_tell": 1}, "on_each_pair's_order": {"agree": 1, "disagree": 0}, "mean_difference": 0.065, "mean_absolute_difference_as_percent_of_the_mean_size": 22.8, "mean_absolute_difference_in_changes_between_members_as_percent_of_their_mean_size": 8.8}}}]}